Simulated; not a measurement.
{"formula": "Si3N4", "space_group": "P6_3/m", "property": "point defect", "of": {"defect": "interstitial Fe"}, "method": {"name": "r²SCAN supercell at one k-point, searched from several starting structures in PBEsol, corrected for its size, and set against HSE06's band edges", "program": "VASP 6.6.1, with our DFT code for the band edges and the permittivity, and pydefect 0.10.1 for the correction", "known_error": "Twenty-nine levels of Ti to Cu, nearly all in tetrahedral semiconductors, were 0.2 eV from measured ones on average, but both in gaps of over 3.5 eV were 0.8 too high; formation energies were 0.5 eV off for Schottky and Frenkel pairs, nearly all in halides, and a like calculation of neutral oxygen vacancies was 0.8 eV off."}, "notes": ["Only its likeliest places were calculated, so a lower one may have been missed. Only the nearest neighbours are listed, so longer bonds may be left out.", "The remaining notes are on the crystal's structure and ground state.", "The gap in r²SCAN is typically 20 to 30% too narrow, by our tests."], "caution": "Some of these results are doubtful; see the notes after them.", "values": {"stable_charges": null, "transition_levels": null, "formation_energy_with_fermi_level_at_valence_band_top_eV": null, "formation_energy_with_fermi_level_in_mid_gap_eV": null}, "structure": {"cell": {"a": 7.606, "c": 2.906}, "sites": [["Si", "6h", 0.1755, 0.4061, 0.25], ["N", "2c", "1/3", "2/3", 0.25], ["N", "6h", 0.3303, 0.2991, 0.25]], "relaxed_in": "r²SCAN", "starting_structure": "a measured one from the Crystallography Open Database"}, "ground_state": {"method": "r²SCAN", "program": "our DFT code", "energy_above_hull_meV_per_atom": 0, "magnetic_order": "none"}, "notes_on_the_results": {"notes": ["Charges from +4 to −4 were calculated, in a supercell of 84 atoms whose images lie 9.6 Å apart. There, at one mean-value k-point, away from Γ, VASP relaxed 41 defect structures with PBEsol, and then, with r²SCAN, the best at each charge that the defect held. A relaxation stops, often at its first step in the second functional, once it is predicted to gain under 4 meV more in the first or 8 meV in the second, and that gain is counted. One that runs out of steps may have up to 50 meV left. The size correction (after Kumagai and Oba) uses a static permittivity of 7.7.", "The band edges are HSE06's, by our DFT code, 5.8 eV apart. Aligned by the mean electrostatic potential, HSE06's valence-band top lies 0.68 eV below r²SCAN's, and its conduction-band bottom 0.11 eV above r²SCAN's, whose gap is 4.98 eV with the supercell's settings. Unless it is said below, a deep level stays put while those edges move, so its depth changes by that edge's shift.", "The defect's levels aren't settled, since at a charge of +3 a run didn't finish or didn't settle.", "The study goes on without counting those runs of the defect, so none of the numbers below is settled. As the Fermi level rises through the gap, the defect's charge goes from +2 to +1, then 0, then −3. (+2/+1) lies 1.30 eV above the valence-band top and 4.47 eV below the conduction-band bottom. (+1/0) lies 4.30 eV above the valence-band top and 1.47 eV below the conduction-band bottom. (0/−3) lies 5.06 eV above the valence-band top and 0.70 eV below the conduction-band bottom. It takes more than one electron at once (negative U), and there the charge −1 lies 0.40 eV higher and −2 lies 0.32 eV higher.", "At a charge of +2, with four unpaired electrons and 93% of the atoms' spin on one Fe, it has 6 N at 2.39 Å and 6 Si at 2.84 Å. At a charge of +1, with three unpaired electrons and 97% of the atoms' spin on one Fe, it has 6 N at 2.44 Å and 6 Si at 2.80 Å. At a charge of 0, with two unpaired electrons and 95% of the atoms' spin on one Fe, it has 6 N at 2.44 to 2.49 Å and 6 Si at 2.75 to 2.79 Å. At a charge of −3, with one unpaired electron and 83% of the atoms' spin on one Fe, it has 4 Si at 2.20 to 2.35 Å and 2 N at 2.28 to 2.44 Å, and one N atom has moved 1.0 Å away from it.", "Formation energy, not settled: 3.51 eV with the Fermi level in mid-gap (−0.67 eV at the valence-band top and 2.81 eV at the conduction-band bottom), under the conditions of growth that favour the defect most, with a chemical potential, counted from the element at 0 K, of 0.00 eV for Fe, in equilibrium with elemental Fe. Where the energy is below zero, the defect would form until it had moved the Fermi level.", "At a charge of 0 the defect can capture a hole from the valence-band top, which frees 4.30 eV. Its luminescence isn't settled, since its levels aren't, so these numbers are only for information. The atoms then move, by 0.7 amu^½ Å in mass-weighted distance, and give 0.51 eV to phonons, so the emission peaks at 3.79 eV. Of that relaxation, 0.25 eV is the correction for the cell's size, mostly for the ions' polarisation beyond it. The motion and its forces are only those within the cell. By the forces that set off that motion, the phonons' mean energy is 91 meV, and so the Huang–Rhys factor is 5.6. That makes the band 0.51 eV wide at half its height in the cold, and 0.52 eV at 300 K. The two states' parabolas cross 7.0 eV up, which is the classical barrier to capture without light. Any error in HSE06's gap passes into these energies.", "At a charge of +3 at least one starting structure didn't settle, or rearranged the whole cell, and is left out. Where Fe has a partly filled d or f shell, its levels are less sure, since r²SCAN misplaces such a shell.", "No functional gave this defect settled charges or levels, so there are none to compare. The defect wasn't calculated in DD-RSH-CAM.", "Across a series of dopants between the atoms in this crystal, r²SCAN, HSE06 and DD-RSH-CAM mostly agree on the trend of the levels that all three give as values. Among 9 dopants, 57 pairs of those levels have the same charges and lie at least 5% of the gap apart in some functional, and all three put 56 of these pairs in the same order. That leaves out any level that one of them doesn't settle, on which they may agree less. On whether a dopant can turn positive, negative, both or neither anywhere in the gap, they agree for 9 of the 9 whose stable charges all three give."]}, "run_times": {"this_property": ["Our DFT code, r²SCAN single point (14 atoms, 72 k-points): 5 s on 4 vCPUs (AMD EPYC).", "Our DFT code, HSE06 single point with band energies (14 atoms, 63 k-points, bands at 6 k-points): 34 s on 16 vCPUs (AMD EPYC).", "Our DFT code, r²SCAN single point with band energies (14 atoms, 160 k-points, bands at 4 k-points): 6 s on 4 vCPUs (AMD EPYC).", "Our DFT code, r²SCAN DFPT Γ-point phonons, permittivity and Born charges with their ground state (14 atoms, 72 k-points, further k-points of its own for the field's response): 18 s on 16 vCPUs (AMD EPYC).", "pydefect, finite-size charge corrections, 50 runs: 2 to 4 s each on 4 vCPUs (AMD EPYC), summing to 2.5 min.", "Its runs, timed or not, include those on the perfect crystal, and any on an element, but not those behind its hull of competing phases."]}}